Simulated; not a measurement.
{"material": "amorphous Sb₅₉Si₈Te₂₈Se₅", "family": "infrared chalcogenide glasses", "design": {"base": "Sb", "second": "Te", "second_percent": 28, "third": "Se", "third_percent": 5, "fourth": "Si", "fourth_percent": 8}, "nominal_atomic_percent": {"Sb": 59.0, "Se": 5.0, "Si": 8.0, "Te": 28.0}, "method": "A learned potential (a NEP) cooled 6 melts of about 100 atoms (starting temperature 1200 K) at 0.7 to 2.1 K/ps, under 0.3 GPa, and another, PET-MAD, annealed them. r²SCAN+rVV10 then relaxed each glass's atoms and volume at 0 K. The melts were cooled under a load, which was chosen to bring six trial glasses near their measured densities. So fast a quench leaves more disorder than a real glass has, and the composition may really crystallise or unmix. The cells were relaxed in r²SCAN+rVV10 at one k-point, without spin, first by VASP and then more tightly by our DFT code, which moved a cell's atoms by up to 1.19 Å. The density, the neighbours, the spectrum and HSE06's levels are our DFT code's, of the cells as it left them. The moduli, the formation energy and any dielectric constant are VASP's, of the cells as VASP had left them. A cell counts as relaxed if no force is over 0.15 eV/Å. A learned potential proposes how the ions follow a strain or a field, and directions in which it slides are pinned. That can leave one cell's modulus a fifth too high. The moduli are Voigt's averages, an upper bound. Neighbours are counted within 0.4 Å of the sum of their covalent radii but not across four-membered rings, and their means are over the atoms. The mean bond length averages each kind of bond's median. The formation energy is from the elements' crystals and molecules, whose runs had their own cutoff and k-meshes, with no correction. The electrons' responses are plain r²SCAN's. The spectrum is our DFT code's, of independent electrons on a 2×2×2 mesh, with the empty bands raised by HSE06's shift. Tauc's line is fitted where α is 100,000 to 400,000 per cm. The index is at 1550 nm, from that spectrum alone. The index leaves out the defects' absorption, below the Tauc gap or under 0.25 eV in r²SCAN. A nearly gapless cell's index can be a fifth from the others'. In plain r²SCAN the mean gap of the cells is 0.43 eV at Γ, but 0.14 eV on the spectrum's mesh, so a gap at Γ can overstate a cell's band gap.", "check_against_measurements": {"summary": "Against measurements on chalcogenide films and glasses, this method's mean error, and its root-mean-square error in a change, were: density 3% low and 4% (32 cases, and 1 with no value); Young's modulus 14% low and 20% (32 cases); index 7% high and 11% (18 cases); dielectric constant κ 4% high and 24% (8 cases, and 2 with no value); Tauc gap 22% low and 29% (27 cases). Over amorphous materials of all sorts, they were 1% high and 2% for 50 bond lengths, and 1% high and 13% for 53 coordination numbers. Between like materials the Tauc gap did no better than predicting no change. There were too few cases to judge dielectric constant κ. No formation energy or thermal conductivity was compared. The check didn't have our DFT code's relaxation, spectra and levels, so the errors with those are untested.", "properties": {"density": {"bar": "met", "least_change_taken_as_resolved": "10%"}, "Young's modulus": {"bar": "missed, with an error in a change of 20%, against a bar of 13% and 44% for predicting no change", "least_change_taken_as_resolved": "22%"}, "refractive index": {"bar": "missed, with an error in a change of 11%, against a bar of 3.5% and 22% for predicting no change", "least_change_taken_as_resolved": "13%"}, "mean bond length": {"bar": "missed, with an error in a change of 2.7% among films, against a bar of 2% and 22% for predicting no change", "least_change_taken_as_resolved": "4%"}, "mean coordination number": {"bar": "missed, with an error in a change of 13% (15% among films), against a bar of 10% and 69% for predicting no change", "least_change_taken_as_resolved": "17%"}}, "failed": {"Tauc gap, between like materials": "an error in a change of 29%, against a bar of 9% and 24% for predicting no change"}}, "density_g_per_cm3": {"mean": 5.68, "standard_error": 0.027, "cells": 6}, "youngs_modulus_gpa": null, "refractive_index": {"mean": 5.169, "standard_error": 0.082, "cells": 6}, "tauc_gap_ev": {"mean": 0.407, "standard_error": 0.029, "cells": 6}, "mean_coordination": {"mean": 2.86, "standard_error": 0.02, "cells": 6}, "mean_bond_length_angstrom": {"mean": 2.807, "standard_error": 0.003, "cells": 6}, "formation_energy_ev_per_atom": {"mean": 0.051, "standard_error": 0.003, "cells": 6}, "reuss_lower_bound_on_youngs_modulus_gpa": null, "neighbours": {"Sb": {"Sb": {"number": 2.181, "median_distance_angstrom": 2.912}, "Se": {"number": 0.062, "median_distance_angstrom": 2.67}, "Si": {"number": 0.181, "median_distance_angstrom": 2.621}, "Te": {"number": 0.74, "median_distance_angstrom": 2.873}}, "Se": {"Sb": {"number": 0.733, "median_distance_angstrom": 2.67}, "Si": {"number": 1.167, "median_distance_angstrom": 2.297}}, "Si": {"Sb": {"number": 1.333, "median_distance_angstrom": 2.621}, "Se": {"number": 0.729, "median_distance_angstrom": 2.297}, "Si": {"number": 0.292, "median_distance_angstrom": 2.348}, "Te": {"number": 1.646, "median_distance_angstrom": 2.536}}, "Te": {"Sb": {"number": 1.56, "median_distance_angstrom": 2.873}, "Si": {"number": 0.47, "median_distance_angstrom": 2.536}, "Te": {"number": 0.036, "median_distance_angstrom": 2.824}}}, "spectrum": {"note": "Near and below the gap it includes the defect states that so fast a quench leaves. There one cell's transition can dominate, and so coarse a mesh can exaggerate it. Points that those lowest transitions dominate are left out.", "photon_energy_ev": [0.9, 1.4, 1.9, 2.4, 2.9, 3.4], "epsilon_2": [11.269, 17.702, 20.288, 21.223, 20.059, 17.147]}, "each_cells_hse06_gap_between_levels_at_gamma_ev": [0.435, 0.389, 0.823, 0.78, 0.591, 0.507], "hse06_shift_of_the_spectrum_ev": 0.217, "each_cells_refractive_index": [4.852, 5.247, 5.378, 5.226, 4.988, 5.352], "notes_on_the_results": {"why_null": "Values of youngs_modulus_gpa and reuss_lower_bound_on_youngs_modulus_gpa that aren't known to be sound are left out.", "remarks": ["3 of the 6 melts showed Bragg peaks at first, and ended amorphous only when cooled again, faster.", "Cell 1 gave no response to a field. As VASP had left it, its gap in r²SCAN is under 0.25 eV, which is too narrow for a finite field.", "Cell 2 gave no response to a field. As VASP had left it, its gap in r²SCAN is under 0.25 eV, which is too narrow for a finite field.", "Cell 3 gave no response to a field. As VASP had left it, its Born charges missed their sum rule by over 0.1 e an atom, as a stalled run's can, and it is left out.", "Cell 4 gave no response to a field. As VASP had left it, its Born charges missed their sum rule by over 0.1 e an atom, as a stalled run's can, and it is left out.", "HSE06's highest filled and lowest empty levels at Γ may be a defect's.", "HSE06's shift is how much further apart it puts the six levels on each side of the gap, on average, than r²SCAN does.", "Tauc's line is fitted to the cells' mean r²SCAN spectrum of independent electrons, raised by HSE06's shift, where α is 100,000 to 400,000 cm⁻¹.", "The cells that have a spectrum have a mean density of 5.680 g/cm³.", "These cells' mean spectrum absorbs at the index's wavelength (α is about 80,000 cm⁻¹), so that figure is the real part."]}, "run_times": ["melt and quench on a learned NEP in LAMMPS, and an anneal on PET-MAD-S 1.6, 6 runs (99 to 101 atoms): 1,086 to 1,362 s each on 4 vCPUs (AMD EPYC).", "r²SCAN+rVV10 relaxation in our DFT code, 6 runs (99 to 101 atoms): 88 to 292 s each on 8 vCPUs (AMD EPYC, Intel Xeon).", "r²SCAN optical spectrum and HSE06 levels in our DFT code, 6 runs (99 to 101 atoms): 111 to 202 s each on 16 vCPUs (AMD EPYC, Intel Xeon)."]}